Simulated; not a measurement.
{"formula": "Fe3Sn2Ge", "space_group": "P6/mmm", "property": "electric field gradients and quadrupole couplings", "method": {"name": "r²SCAN", "program": "dft", "known_error": "In our tests on 74 crystals, none a known magnet or with a U, 83 quadrupole couplings lay typically 10% from the measured ones, but small ones can be far off, and in four salts with nearly degenerate d orbitals Fe's Mössbauer splittings were mostly 1.6 to 3 times too large."}, "notes": ["The gradients are for atoms at rest. Vzz is the tensor's principal value of largest size. A coupling is the size of eQVzz/h, for the isotope's tabulated quadrupole moment Q (Stone, IAEA, INDC(NDS)-0833, 2021).", "Spin–orbit coupling is left out, which can move the gradients at and beside Sn. In our tests it moved some heavy elements' by next to nothing, and Bi's in Bi₂Se₃ by over half.", "The gradients are those of the magnetic state, whose order, uneven filling of the orbitals or slight distortion can give a site a gradient or an asymmetry that the structure's symmetry forbids. Where it makes a site's atoms differ, the largest is given. An NQR line leaves out the hyperfine field of that order, which would split it.", "The remaining notes are on the crystal's structure and ground state.", "r²SCAN puts the magnetic metals Cr, Fe and Co too low in energy beside many of their compounds, so one that has been made can seem unstable, most of all where that element is among its competing phases. r²SCAN puts grey tin, the reference for Sn, about 0.1 eV per atom too far below white tin, the metal (against the real difference in Mehl et al., arXiv:2010.07168). So a metal's formation energy can be about 0.1 eV too high for each Sn atom, as our fit to measured intermetallics also finds, with a wide scatter. That changes its energy above the hull only where elemental Sn is a competing phase.", "r²SCAN can give a metal moments that are too large, or that the real one lacks, and can choose the wrong order."], "caution": "Some of these results are doubtful; see the notes after them.", "values": {"sites": {"Fe": {"Vzz_1e21_V_per_m2": -5.93, "asymmetry": 0.56}, "Sn": {"Vzz_1e21_V_per_m2": -19.5, "asymmetry": 0.0}, "Ge": {"Vzz_1e21_V_per_m2": 24.9, "asymmetry": 0.0, "Vzz_axis": "along c", "isotope": "73Ge", "quadrupole_coupling_size_MHz": 118, "highest_NQR_line_MHz": 19.7}}}, "structure": {"cell": {"a": 5.122, "c": 4.573}, "sites": [["Fe", "3f", 0.5, 0, 0], ["Sn", "2d", "1/3", "2/3", 0.5], ["Ge", "1a", 0, 0, 0]], "relaxed_in": "r²SCAN", "starting_structure": "a calculated one from the Open Quantum Materials Database"}, "ground_state": {"method": "r²SCAN", "program": "dft", "energy_above_hull_meV_per_atom": 117, "magnetic_order": "ferromagnetic"}, "notes_on_the_results": {"notes": ["By Löwdin's projections, Ge's p orbital along the axis of Vzz holds 0.69 electrons, and the two across it 1.14 each on average. These counts move charge from anions to cations, so they compare only between sites with like neighbours, and to about 0.03 electron. In our tests such counts followed large changes of a gradient, but not always those of about 10%.", "At Fe and Sn, a coarser mesh of k-points may change the gradient by up to a quarter, or by 0.04 × 10²¹ V/m² where it is small."]}, "run_times": {"this_property": ["r²SCAN single point with electric field gradients (6 atoms, 4,608 k-points, spin-polarised): 45 s on 16 vCPUs (AMD EPYC).", "r²SCAN single point with electric field gradients (6 atoms, 2,058 k-points, spin-polarised): 1.7 min on 4 vCPUs (AMD EPYC).", "r²SCAN single point (6 atoms, 1,200 k-points, spin-polarised): 56 s on 4 vCPUs (AMD EPYC).", "Together these used 22 vCPU-minutes."]}}